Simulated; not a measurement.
{"formula": "MnZrSe3", "space_group": "P2_1/m", "property": "lattice thermal conductivity", "of": {"temperature_K": 600}, "method": {"name": "the phonons' Boltzmann equation with three-phonon, four-phonon and isotope scattering but none by spins, and wave-like tunnelling between branches, on forces from r²SCAN+rVV10", "program": "The DFT code, phono3py 4.13 and FourPhonon 1.3, with our own scripts for the force constants", "known_error": "In our test of r²SCAN near 300 K on 7 crystals with such strongly damped phonons, it was typically a factor of 1.4 from the measured value, and mostly too low. None of those was a metal or a magnet, or held hydrogen."}, "notes": ["The crystal is taken as perfectly ordered, and any mixing of its elements on one kind of site, as in a solid solution, would usually lower the conductivity, and greatly if their masses differ widely.", "The conductivity is a mean over directions, for the perfect lattice as it is at 0 K, whether or not that survives to this temperature.", "The force constants were fitted to the forces in 142 randomly displaced supercells, with Born charges found by perturbation theory with PBEsol+U, on the crystal as relaxed in that, with a U of 3.9 eV on Mn.", "The forces are those of the antiferromagnetic state that was calculated, at 0 K. Heat that the spins carry is left out, and so is their scattering of phonons. That scattering would lower the lattice's part, above all where the spins are disordered. In our test at 300 K, MnF₂, MnO and MnTe, and NiO and Fe₂O₃ with a U, came out at 0.7 to 1.4 times their measured conductivities, but Cr₂O₃ at 3.4 times.", "The strongest bonds set the cubic forces' share, which says little of a loosely held atom.", "The carriers' medians are weighted by the heat that each mode carries, and that of the free path needn't be the product of the other two. These medians follow whichever modes still carry the heat, so more scattering can raise them.", "The carriers' speed along a direction is only its part that way, and the figures that name no direction are of the mean.", "Branches are counted from the lowest at each wavevector.", "The phonons' mesh has 945 wavevectors, and a listed mode's share of the heat is that of all its equivalent wavevectors together. The modes nearest Γ also stand for the longer waves that the mesh misses, so their shares, and those of the lowest frequencies, depend on the mesh. The four-phonon rates are sampled at random, so the lifetime and share of a mode that is scattered mostly that way can be far off.", "Tunnelling between branches is in the conductivity, and is left out of the shares of the heat and of the medians.", "An element's sites are numbered in the order in which the structure lists them.", "The heat capacity and the diffusivity too are the vibrations' alone.", "Wavevectors q are in the reciprocal axes of the conventional cell.", "The remaining notes are on the crystal's structure and ground state.", "A non-collinear magnetic order, of which none was calculated, may be lower.", "Without a U, the gap in r²SCAN+rVV10 of a compound with moments on an open d shell can be several times too narrow.", "r²SCAN+rVV10 can choose the wrong magnetic order, or give one to a crystal that really has none."], "caution": "Some of these results are doubtful; see the notes after them.", "structure": {"cell": {"a": 6.672, "b": 3.812, "c": 9.355, "beta": 101.24}, "sites": [["Mn", "2e", 0.2052, 0.25, 0.4767], ["Zr", "2e", 0.358, 0.25, 0.8348], ["Se", "2e", -0.0184, 0.25, 0.6782], ["Se", "2e", 0.5347, 0.25, 0.3462], ["Se", "2e", 0.7429, 0.25, -0.007]], "relaxed_in": "r²SCAN+rVV10", "starting_structure": "a calculated one from the Alexandria database"}, "values": {"conductivity_W_per_m_K": 0.94, "conductivity_by_axis_W_per_m_K": {"a": 0.65, "b": 1.2, "c": 0.86}, "principal_conductivities_W_per_m_K": [0.58, 1.0, 1.2], "isotopically_pure_conductivity_W_per_m_K": 0.94, "conductivity_in_100_nm_grains_W_per_m_K": 0.84, "conductivity_by_axis_within_one_100_nm_grain_W_per_m_K": {"a": 0.56, "b": 1.2, "c": 0.73}, "frequency_below_which_heat_is_carried_in_100_nm_grains_cm-1": {"50%": 47, "90%": 143}, "percent_of_heat_by_the_lowest_three_branches_in_100_nm_grains": 62, "lattice_thermal_diffusivity_mm2_per_s": 0.53, "isochoric_heat_capacity_MJ_per_m3_K": 1.76, "heat_carriers": {"median_free_path_nm": 6.0, "median_speed_km_per_s": 1.9, "median_lifetime_ps": 3.0, "percent_of_heat_capacity_that_carries_half_the_heat": 1.2}, "heat_carriers_along_the_best_direction": {"median_speed_km_per_s": 1.4, "median_lifetime_ps": 1.7, "percent_of_heat_capacity_that_carries_half_the_heat": 2.3}, "heat_carriers_along_the_worst_direction": {"median_speed_km_per_s": 1.4, "median_lifetime_ps": 5.8, "percent_of_heat_capacity_that_carries_half_the_heat": 0.24}, "frequency_below_which_heat_is_carried_cm-1": {"50%": 41, "90%": 131}, "percent_of_heat_by_frequency_cm-1": {"0 to 20": 12, "20 to 40": 37, "40 to 60": 19, "60 to 80": 10, "80 to 100": 6, "100 to 120": 4, "120 to 140": 3, "140 to 160": 2, "160 to 180": 2, "180 to 200": 2, "over 200": 4}, "percent_of_heat_by_branch": {"1": 21, "2": 25, "3": 21, "4": 4, "5": 4, "6": 4, "7 to 30": 22}, "modes_that_carry_the_most_heat": [{"branch": 3, "at": "q = (1/9, 0, 0)", "equivalent_wavevectors": 2, "frequency_cm-1": 21, "speed_km_per_s": 3.8, "lifetime_ps": 22, "percent_of_heat": 3.4}, {"branch": 3, "at": "q = (0, 0, 1/7)", "equivalent_wavevectors": 2, "frequency_cm-1": 23, "speed_km_per_s": 4.4, "lifetime_ps": 18, "percent_of_heat": 3.2}, {"branch": 2, "at": "q = (0, 1/15, 1/7)", "equivalent_wavevectors": 4, "frequency_cm-1": 21, "speed_km_per_s": 2.6, "lifetime_ps": 20, "percent_of_heat": 2.4}, {"branch": 2, "at": "q = (1/9, 0, −1/7)", "equivalent_wavevectors": 2, "frequency_cm-1": 14, "speed_km_per_s": 2.1, "lifetime_ps": 53, "percent_of_heat": 2.1}, {"branch": 3, "at": "q = (0, 1/15, 0)", "equivalent_wavevectors": 2, "frequency_cm-1": 25, "speed_km_per_s": 4.1, "lifetime_ps": 8.7, "percent_of_heat": 1.6}, {"branch": 2, "at": "q = (1/9, 1/15, 0)", "equivalent_wavevectors": 4, "frequency_cm-1": 20, "speed_km_per_s": 2.5, "lifetime_ps": 14, "percent_of_heat": 1.6}, {"branch": 1, "at": "q = (0, 0, 1/7)", "equivalent_wavevectors": 2, "frequency_cm-1": 12, "speed_km_per_s": 2.3, "lifetime_ps": 32, "percent_of_heat": 1.5}, {"branch": 3, "at": "q = (1/9, 1/15, −1/7)", "equivalent_wavevectors": 4, "frequency_cm-1": 33, "speed_km_per_s": 3.4, "lifetime_ps": 6.7, "percent_of_heat": 1.3}], "heat_capacity_weighted_anharmonic_linewidth_percent_of_frequency": 6.7, "cubic_forces_at_classical_thermal_displacements_percent_of_harmonic": 28, "four_phonon_percent_of_heat_carrying_phonons_scattering": 23, "tunnelling_percent_of_conductivity": 27}, "ground_state": {"method": "r²SCAN+rVV10", "program": "dft", "energy_above_hull_meV_per_atom": 39, "magnetic_order": "antiferromagnetic"}, "notes_on_the_results": {"notes": ["The direction of the lowest principal value lies 23° from a.", "The conductivity would be 24% higher without four-phonon scattering, and 1% lower in the relaxation-time approximation.", "Our own correction for the longest sound waves, which phono3py's mesh samples poorly, gives 9% of the conductivity.", "The grains' walls are taken to scatter every phonon. The conductivity in grains includes 0.25 W/(m K) of tunnelling, which was calculated again with the walls' scattering added to the modes' widths. The values by axis within one grain include tunnelling.", "Tunnelling isn't calculated again for the mean values without four-phonon scattering and with one isotope of each element, but is held at 0.25 W/(m K).", "By the fitted force constants, the lowest optical mode at Γ is 50 cm⁻¹, moving the atoms mostly along b, with 46% of its kinetic energy on Se (31% on Se1), 33% on Mn and 22% on Zr; and the lowest mode of the waves that double the cell, at q = (1/2, 0, 0), is 28 cm⁻¹, moving the atoms mostly along b, with 58% of its kinetic energy on Se (28% on Se3 and 25% on Se2) and 38% on Zr. Under 40 cm⁻¹ the fit can be off by tens of cm⁻¹, and can hide a weak instability. A mode can be low because its atoms are heavy, so these shares needn't show which atom is held most loosely.", "At 600 K its phonons are strongly damped. Heat then also shifts their frequencies, which is left out, and can change the value by a third or more.", "A separate calculation of its harmonic spectrum, by frozen waves, found no imaginary mode at its own wavevectors.", "The remaining notes are on the crystal's structure and ground state.", "The crystal's relaxation moved far from the starting structure."]}, "run_times": {"this_property": ["Drawing of randomly displaced supercells: 1 s on 4 vCPUs (AMD EPYC).", "r²SCAN+rVV10 single point, 146 runs (spin-polarised): from 37 s (30 atoms, 36 k-points) to 2.4 min (50 atoms, 28 k-points) on 16 vCPUs, summing to 2.7 h.", "PBEsol+U single point, 6 runs (10 atoms, spin-polarised): from 6 s (24 k-points, light settings) to 38 s (192 k-points) on 4 vCPUs (AMD EPYC), summing to 1.8 min.", "PBEsol+U search for the lowest filling of the orbitals, 2 runs (10 atoms, 12 k-points, spin-polarised, light settings): 6 to 10 s each on 4 vCPUs (AMD EPYC).", "PBEsol+U relaxation (10 atoms, 80 k-points, spin-polarised, 6 steps): 39 s on 16 vCPUs (Intel Xeon).", "PBEsol+U single point with band energies, 2 runs (10 atoms, 168 k-points, spin-polarised): 16 s (bands at 29 k-points) and 37 s (bands at 181 k-points) on 16 vCPUs (AMD EPYC).", "PBEsol+U single point with band energies (10 atoms, 168 k-points, bands at 11 k-points, spin-polarised): 31 s on 4 vCPUs (AMD EPYC).", "PBEsol+U DFPT permittivity and Born charges with their ground state (10 atoms, 168 k-points, 648-point k-mesh for the density and further k-points of its own for the field's response, spin-polarised): 3.0 min on 32 vCPUs (AMD EPYC).", "phono3py and FourPhonon, phonon Boltzmann transport with three-phonon scattering and randomly sampled four-phonon processes, after a fit of force constants to given forces (10 atoms, 945 three-phonon q-points): 7.9 min on 16 vCPUs (AMD EPYC).", "Together these used 48 vCPU-hours."]}}